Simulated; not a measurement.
{"formula": "Sr3VN3", "space_group": "Cmcm", "property": "electric field gradients and quadrupole couplings", "method": {"name": "r²SCAN", "program": "dft", "known_error": "In our tests on 74 crystals, 83 quadrupole couplings of various elements lay typically 10% from the measured ones, and within 25% four times in five, though small ones can be far off."}, "notes": ["The gradients are for atoms at rest. Vzz is the tensor's principal value of largest size. A coupling is the size of eQVzz/h, for the isotope's tabulated quadrupole moment Q (Stone, IAEA, INDC(NDS)-0833, 2021). A site's number counts its element's sites in the structure's order."], "caution": "Some of these results are doubtful; see the notes after them.", "structure": {"cell": {"a": 8.889, "b": 10.87, "c": 5.413}, "sites": [["Sr", "4c", 0, 0.1093, 0.25], ["Sr", "8g", 0.208, 0.384, 0.25], ["V", "4c", 0, 0.7012, 0.25], ["N", "4c", 0, 0.8691, 0.25], ["N", "8g", 0.1833, 0.6292, 0.25]], "relaxed_in": "r²SCAN", "starting_structure": "a calculated one from the Open Quantum Materials Database"}, "values": {"sites": {"Sr1": {"Vzz_1e21_V_per_m2": -4.72, "asymmetry": 0.52, "isotope": "87Sr", "quadrupole_coupling_size_MHz": 34.8, "highest_NQR_line_MHz": 5.68}, "Sr2": {"Vzz_1e21_V_per_m2": 6.05, "asymmetry": 0.47, "isotope": "87Sr", "quadrupole_coupling_size_MHz": 44.6, "highest_NQR_line_MHz": 7.3}, "V": {"Vzz_1e21_V_per_m2": 13.1, "asymmetry": 0.53, "Vzz_axis": "along c", "isotope": "51V", "quadrupole_coupling_size_MHz": 16.4, "highest_NQR_line_MHz": 3.42}, "N1": {"Vzz_1e21_V_per_m2": 3.29, "asymmetry": 0.32, "isotope": "14N", "quadrupole_coupling_size_MHz": 1.63, "highest_NQR_line_MHz": 1.35}, "N2": {"Vzz_1e21_V_per_m2": -2.92, "asymmetry": 0.84, "isotope": "14N", "quadrupole_coupling_size_MHz": 1.44, "highest_NQR_line_MHz": 1.39}}}, "ground_state": {"method": "r²SCAN", "program": "dft", "energy_above_hull_meV_per_atom": 65, "magnetic_order": "none"}, "notes_on_the_results": {"notes": ["By Löwdin's projections, V's d orbitals hold 3.62 electrons, and dxy + dx²−y² − (dxz + dyz)/2 − dz² is −0.27, with z along the axis of Vzz. These counts move charge from anions to cations, so they compare only between sites with like neighbours, and to about 0.03 electron. A positive imbalance makes Vzz more positive, but uneven p orbitals, which aren't counted, often outweigh it.", "Where the asymmetry is near 1, Vzz's sign and axis say little.", "The remaining notes are on the crystal's structure and ground state.", "At its size, the gap in r²SCAN is typically 20 to 40% too narrow, by our tests, and can be under half the real one."]}, "run_times": {"this_property": ["r²SCAN single point with electric field gradients (14 atoms, 180 k-points): 15 s on 4 vCPUs (AMD EPYC).", "r²SCAN single point (14 atoms, 180 k-points): 23 s on 4 vCPUs (AMD EPYC).", "Together these used 2.5 vCPU-minutes."]}}